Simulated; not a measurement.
{"formula": "LiAg3Ir2O6", "space_group": "C2/m", "property": "magnetic ground state among collinear orders", "method": {"name": "r²SCAN", "program": "The DFT code, and the DFT code for spin–orbit coupling, in r²SCAN's locally collinear form", "known_error": "On oxides and halides that come out as metals without a U in our tests, it told rightly whether a magnet has a net moment or is an antiferromagnet in 25 of 44, and gave moments to 32 of 38 that have no magnetic order. Its competing phases and elements may have used one too. Put on one zero, their energies agreed within 0.13 meV per atom in nine of ten, but about one magnetic run in fifty ended in another state."}, "notes": ["The moments are spins alone, and a site's is that within a sphere whose radius is about 0.4 of its atom's shortest bond. That holds only a third to three quarters of a 4d or 5d ion's spin.", "A label such as O1 counts that element's sites, in the structure's order.", "The values with spin–orbit coupling rest on a further run, with no atom moved and the spins started along c. All the others leave it out.", "Without a U, r²SCAN can turn an insulating oxide or halide with moments into a metal.", "The magnetic orders were compared without spin–orbit coupling, which is strong on Ir, and can change which is lowest.", "r²SCAN can give a metal moments that are too large, or that the real one lacks, and can choose the wrong order."], "caution": "Some of these results are doubtful; see the notes after them.", "structure": {"cell": {"a": 5.301, "b": 9.117, "c": 6.527, "beta": 105.65}, "sites": [["Li", "2a", 0, 0, 0], ["Ag", "2d", 0, 0.5, 0.5], ["Ag", "4h", 0, 0.171, 0.5], ["Ir", "4g", 0, 0.3331, 0], ["O", "4i", 0.4079, 0, 0.1655], ["O", "8j", 0.1228, 0.1769, 0.835]], "relaxed_in": "r²SCAN", "starting_structure": "a measured one from the Crystallography Open Database"}, "values": {"magnetic_order": "ferromagnetic", "kind_of_order_is_decided_in_this_method": true, "net_moment_μB_per_formula_unit": 2.0, "magnetisation_T": 0.15, "site_moments_μB": {"Ir": 0.45, "O1": 0.11, "O2": 0.11}, "spin_polarisation_at_fermi_level_percent": -100, "whole_band_gap_of_the_insulating_spin_eV": 1.35, "with_spin_orbit": {"sizes_of_spin_moments_μB": {"Ir": 0.35}, "net_spin_moment_μB_per_formula_unit": 1.59}, "without_it_on_the_same_k_points": {"sizes_of_spin_moments_μB": {"Ir": 0.45}, "net_spin_moment_μB_per_formula_unit": 2.0}, "list_of_orders": [{"order": "parallel spins", "energy_meV_per_magnetic_atom": 0}, {"order": "spins opposed in none of the Ir–Ir pairs at 3.05 Å and all at 6.53 Å", "energy_meV_per_magnetic_atom": 9.4}, {"order": "spins opposed in 1/3 of the Ir–Ir pairs at 3.05 Å and none at 6.53 Å", "energy_meV_per_magnetic_atom": 39}, {"order": "spins opposed in 1/3 of the Ir–Ir pairs at 3.05 Å and 1/8 at 6.53 Å", "energy_meV_per_magnetic_atom": 39}, {"order": "spins opposed in all of the Ir–Ir pairs at 3.05 Å and half at 6.53 Å (0.2 μB on Ir)", "energy_meV_per_magnetic_atom": 81}]}, "measured": ["The measured magnetic order is antiferromagnetic, incommensurate with the lattice, at 52 mK, by muon spin relaxation, on a powder (Chakraborty et al., arXiv:2104.10057, 2021).", "A real order can be non-collinear, or repeat over a longer distance than any of the few arrangements that are calculated."], "ground_state": {"method": "r²SCAN", "program": "The DFT code, and the DFT code for spin–orbit coupling, in r²SCAN's locally collinear form", "energy_above_hull_meV_per_atom": 24}, "notes_on_the_results": {"notes": ["By their coarse meshes of k-points, the list's energies can be several meV off.", "The polarisation is averaged over about 0.1 eV, and is negative since it favours the minority spin.", "This is the lowest state found from 14 collinear starts. The list's distances and energies, per Ir, are from rougher runs with fewer k-points, on the structure relaxed from parallel spins. With the two compared states relaxed and with the full k-points, the best other state lies 6.1 meV per Ir higher. The list leaves out further states, from +41 up.", "It is a half-metal, with its gap in the majority spin.", "Spin–orbit coupling takes the ground state's density of states at the Fermi level from 0.24 to 0.09 per eV per atom. The states vary steeply with energy near the Fermi level, so their average can be far from the density at that level itself.", "The spins' common axis was held where it started, and another may be lower in energy.", "With spin–orbit coupling, Ir's spin density can point many ways within each atom, and r²SCAN has no unique form for that. The run with it takes the locally collinear form, which follows the spin's direction at each point. The gap and Ir's spin can depend strongly on that choice, and on the code. The projected form, which is the DFT code's default and takes only the spin along one axis, tends to give narrower gaps, and the multicollinear form wider ones. None is known to be the most accurate.", "The integral of the spin density's size, whatever its direction, is 1.92 μB per formula unit with the coupling and 2.07 without it."]}}